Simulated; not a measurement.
{"formula": "CsI", "space_group": "Pm-3m", "property": "relaxed structure and ground state", "method": {"name": "r²SCAN+rVV10", "program": "dft", "spin_orbit_shift_from": {"band gap": "r²SCAN+rVV10+SOC", "formation energy": "r²SCAN+rVV10+SOC"}, "in_general": "The crystal is relaxed with density functional theory in a plane-wave PAW code, using r²SCAN+rVV10, with spin. That is r²SCAN, a meta-GGA functional, with the nonlocal rVV10 term for dispersion forces. DFT starts from a learned potential's guess (PET-MAD or PET-OMat) where that lies near the starting structure, and from the starting structure too where the guess goes far. A few collinear magnetic orders are tried wherever a moment survives, and the relaxation keeps the starting symmetry unless such an order lowers it. All this is at 0 K, for perfectly ordered crystals, without zero-point energy, spin–orbit coupling or a Hubbard U."}, "structure": {"cell": {"a": 4.537}, "sites": [["Cs", "1a", 0, 0, 0], ["I", "1b", 0.5, 0.5, 0.5]], "relaxed_in": "r²SCAN+rVV10", "starting_structure": "a measured one from the Crystallography Open Database", "before_relaxation": {"space_group": "Pm-3m", "cell": {"a": 4.567}, "sites": [["Cs", "1a", 0, 0, 0], ["I", "1b", 0.5, 0.5, 0.5]]}}, "values": {"volume_Å3_per_atom": 46.68, "density_g_per_cm3": 4.62, "formation_energy_eV_per_atom": -1.802, "cohesive_energy_eV_per_atom": 2.92, "band_gap_eV": 4.53, "least_direct_gap_eV": 4.61, "formation_energy_with_spin_orbit_eV_per_atom": -1.789, "band_gap_with_spin_orbit_eV": 4.28, "magnetic_order": "none"}, "measured": ["Measured at an unlisted temperature: a = 4.567 Å (Wyckoff, Crystal Structures, volume 1, 1963; COD 9008790). The relaxed volume is 2.0% smaller."], "notes_on_the_results": {"notes": ["Relaxed CsI: space group Pm-3m, 2 atoms in the primitive cell, 46.68 Å³ per atom, 4.62 g/cm³", "Neighbours: Cs has 8 I at 3.93 Å [CsI₈ cube]. I has 8 Cs at 3.93 Å.", "Formation energy: −1.802 eV per atom, from bcc Cs (space group Im-3m) and solid I₂ (space group Cmce).", "Magnetism: no moments survive from a start with parallel spins.", "Band gap (r²SCAN+rVV10): 4.53 eV, indirect, from M to Γ. The least direct gap is 4.61 eV, at Γ.", "Band gap in r²SCAN+rVV10, with spin–orbit coupling: 4.28 eV, against 4.53 eV without it. With it the gap is direct, or nearly so.", "In r²SCAN+rVV10 the coupling raises the formation energy by 0.013 eV per atom, to −1.789."]}, "run_times": {"this_calculation": ["r²SCAN+rVV10 single point, 2 runs (2 atoms): 6 s (5×5×5 k-mesh, spin-polarised) and 13 s (54 k-points) on 4 vCPUs (Intel Xeon).", "r²SCAN+rVV10 relaxation, 2 runs (2 atoms): 7 s (500 k-points, 3 steps) and 21 s (5×5×5 k-mesh, 5 steps) on 4 vCPUs (Intel Xeon).", "r²SCAN+rVV10 single point with band energies, 2 runs (2 atoms, 5×5×5 k-mesh): 3 s (bands at 51 k-points) and 6 s (bands at 20 k-points) on 4 vCPUs (Intel Xeon).", "r²SCAN+rVV10+SOC single point with band energies, 2 runs (2 atoms, 54 k-points): 19 s (bands at 7 k-points) and 21 s (with a search for the band edges over many further k-points) on 4 vCPUs (Intel Xeon).", "Together these used 6.4 vCPU-minutes."]}}